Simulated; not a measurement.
{"formula": "Tl2VBr5", "space_group": "Cmcm", "property": "effective masses", "method": {"name": "r²SCAN+U+rVV10 without spin–orbit coupling or phonons, as the bare bands' conductivity masses, averaged over each edge's carriers at 300 K", "program": "The DFT code and BoltzTraP2 26.3.1"}, "notes": ["A carrier's mass is the harmonic mean over directions.", "The distance to the next band is the least at one k-point, among the states within 0.1 eV of the edge.", "Spin–orbit coupling on its heavy atoms can change the masses markedly.", "The moments are held in their order, which a real crystal may have lost at 300 K. Another order, even of nearly the same energy, can halve or double a heavy mass.", "These masses can depend strongly on the U, and with the same U two codes differed by a quarter in one of our tests. Real carriers in such a crystal may hop as small polarons, which are left out.", "The remaining notes are on the crystal's structure and ground state.", "In our tests on five chlorides and bromides, the gap in r²SCAN with a U was up to 1.5 eV too narrow.", "r²SCAN+U+rVV10 can choose the wrong magnetic order, or give one to a crystal that really has none."], "caution": "Some of these results are doubtful; see the notes after them.", "structure": {"cell": {"a": 11.432, "b": 8.936, "c": 10.033}, "sites": [["Tl", "8g", 0.2294, 0.247, 0.25], ["V", "4a", 0, 0, 0], ["Br", "4c", 0, 0.9144, 0.25], ["Br", "8e", 0.2225, 0, 0], ["Br", "8f", 0, 0.2739, 0.055]], "relaxed_in": "r²SCAN+U+rVV10 (U = 1 eV on V)", "starting_structure": "a calculated one, made by putting other elements into a structure from the Materials Project or the Crystallography Open Database and relaxing it with the learned potential PET-OMat"}, "values": {"electron_mass_mₑ": 22, "electron_masses_by_direction_mₑ": {"along a": 20, "along b": 21, "along c": 25}, "electron_density_of_states_mass_mₑ": 15, "effective_density_of_conduction_states_at_300_K_per_cm3": 1.5e+21, "distance_to_the_next_conduction_band_of_its_spin_eV": 0.0, "hole_mass_mₑ": 2.3, "hole_masses_by_direction_mₑ": {"along b": 1.5, "along c": 3.0, "along a": 3.1}, "hole_density_of_states_mass_mₑ": 2.8, "effective_density_of_valence_states_at_300_K_per_cm3": 1.2e+20, "distance_to_the_next_valence_band_of_its_spin_eV": 0.0}, "ground_state": {"method": "r²SCAN+U+rVV10", "program": "dft", "energy_above_hull_meV_per_atom": 27, "magnetic_order": "antiferromagnetic"}, "notes_on_the_results": {"notes": ["The gap of these bands, 1.30 eV, is well under HSE06's, 2.21, but HSE06 can overstate the gaps of such compounds, so either may be the nearer.", "The magnetic cell is twice as large as the crystal's primitive cell. That folds the bands, so the next band can be the same one, brought from another wavevector."], "on_the_method": {"known_error": "We have no test on magnets or on bands as narrow as its electrons', whose masses depend strongly on the functional and the U, and whose real carriers often hop as small polarons."}}, "run_times": {"this_property": ["r²SCAN+U+rVV10 single point with band energies, 9 runs (32 atoms, 48 k-points, spin-polarised): from 27 s (bands at 1 k-point) to 8.9 min (bands at 160 k-points) on 16 vCPUs (Intel Xeon), summing to 40 min.", "BoltzTraP2, band interpolation and Boltzmann transport (32 atoms, 20 bands, 304 irreducible k-points): 11 s on 4 vCPUs (AMD EPYC).", "Together these used 11 vCPU-hours."]}}